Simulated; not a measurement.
{"formula": "YbCdPb", "space_group": "P-62m", "property": "phonon spectrum", "method": {"name": "harmonic phonons by finite displacements in r²SCAN", "program": "The DFT code for the forces and phonopy 4.13 for the interpolation, with our own scripts for the force constants and sums", "known_error": "In our tests on crystals that r²SCAN makes metals without moments, the entropy at 298 K was typically 2% from the measured one and at worst 13% too low (13 crystals), the highest optical frequency at Γ, without any longitudinal shift, typically 4% and at worst 14% (14), and the zone's boundary wasn't tested."}, "notes": ["The force constants are from frozen waves at 6 distinct wavevectors, on a superlattice that is at least 15 Å across. The softest waves were calculated again with more k-points.", "The electrons are smeared by 0.15 eV, which weakens any anomaly that comes from the Fermi surface.", "The sums over the modes are given whether or not the crystal survives to each temperature, and leave out anharmonicity, thermal expansion and the electrons' part.", "The k-points can move a metal's low modes far: in our tests a denser mesh raised one by half in one metal, and made a large imaginary one real in another.", "An instability that the Fermi surface causes between the calculated wavevectors could be missed, as could a weak one to a uniform strain.", "The Debye temperature is that of a Debye spectrum with the same mean frequency, and can lie far from the usual one, which rests on the sound waves.", "The dispersion's lines are in the reciprocal axes of the conventional cell, and run from Γ up to the wave that doubles the primitive cell. A point with * is interpolated, which is least sure for the lowest branches, and can make a real mode imaginary.", "The vibrations are calculated without spin–orbit coupling, which can shift them with such heavy atoms.", "The remaining notes are on the crystal's structure and ground state.", "r²SCAN binds trivalent Yb too weakly, by about 0.6 eV for each Yb atom beyond its usual error, and divalent YbCl₂ by 0.4, in our tests against measurement. It also puts Yb's filled 4f levels too high, which narrows the gap of a compound of divalent Yb or closes it."], "caution": "The crystal's structure or ground state is in some doubt; see the notes after the results.", "values": {"has_imaginary_modes": false, "highest_frequency_cm-1": 135, "optical_frequencies_at_gamma_cm-1": [34, 42, 42, 56, 59, 59, 67, 67, 70, 73, 73, 76, 76, 77, 91, 91, 94, 98, 112, 115, 118, 118, 122, 122], "frequencies_at_zone_boundary_cm-1": {"L": [19, 32, 36, 41, 46, 47, 55, 58, 59, 60, 63, 64, 68, 70, 71, 90, 94, 95, 97, 100, 101, 102, 103, 116, 117, 121, 135], "M": [28, 32, 34, 36, 37, 49, 50, 59, 64, 65, 68, 68, 72, 72, 73, 75, 76, 86, 90, 93, 103, 106, 112, 117, 120, 121, 126], "A": [33, 33, 43, 43, 51, 54, 58, 58, 58, 58, 59, 66, 66, 69, 69, 79, 83, 88, 89, 100, 105, 105, 115, 115, 125, 125, 135]}, "dispersion_cm-1": {"(ζ, 0, 0)": {"ζ = 0": [0, 0, 0, 34, 42, 42, 56, 59, 59, 67, 67, 70, 73, 73, 76, 76, 77, 91, 91, 94, 98, 112, 115, 118, 118, 122, 122], "ζ = 1/4*": [17, 19, 33, 36, 40, 40, 54, 57, 60, 64, 66, 72, 73, 73, 76, 76, 81, 86, 90, 94, 101, 109, 112, 118, 120, 121, 123], "ζ = 1/2": [28, 32, 34, 36, 37, 49, 50, 59, 64, 65, 68, 68, 72, 72, 73, 75, 76, 86, 90, 93, 103, 106, 112, 117, 120, 121, 126]}, "(ζ, ζ, 0)": {"ζ = 0": [0, 0, 0, 34, 42, 42, 56, 59, 59, 67, 67, 70, 73, 73, 76, 76, 77, 91, 91, 94, 98, 112, 115, 118, 118, 122, 122], "ζ = 1/3*": [32, 32, 32, 33, 42, 42, 56, 56, 66, 68, 69, 72, 72, 72, 72, 74, 78, 78, 90, 90, 105, 105, 112, 117, 120, 120, 127], "ζ = 1/2": [28, 32, 34, 36, 37, 49, 50, 59, 64, 65, 68, 68, 72, 72, 73, 75, 76, 86, 90, 93, 103, 106, 112, 117, 120, 121, 126]}, "(0, 0, ζ)": {"ζ = 0": [0, 0, 0, 34, 42, 42, 56, 59, 59, 67, 67, 70, 73, 73, 76, 76, 77, 91, 91, 94, 98, 112, 115, 118, 118, 122, 122], "ζ = 1/4": [27, 27, 40, 40, 44, 49, 57, 57, 61, 62, 62, 63, 68, 68, 75, 75, 86, 89, 97, 99, 99, 102, 117, 117, 123, 123, 128], "ζ = 1/2": [33, 33, 43, 43, 51, 54, 58, 58, 58, 58, 59, 66, 66, 69, 69, 79, 83, 88, 89, 100, 105, 105, 115, 115, 125, 125, 135]}}, "density_of_states": {"bin_width_cm-1": 10, "percent_of_modes": [0, 1, 4, 11, 6, 10, 16, 11, 6, 10, 8, 8, 7, 2]}, "mean_frequency_cm-1": 76, "mean_frequency_by_element_cm-1": {"Yb": 67, "Cd": 84, "Pb": 77}, "debye_temperature_of_the_mean_frequency_K": 146, "widest_gap_cm-1": 0, "zero_point_energy_meV_per_atom": 14.1, "vibrational_free_energy_meV_per_atom": {"50 K": 12, "100 K": 1, "200 K": -35, "298 K": -84, "600 K": -278, "1000 K": -595}, "vibrational_entropy_J_per_K_mol_atoms": {"50 K": 12.4, "100 K": 26.3, "200 K": 42.6, "298 K": 52.4, "600 K": 69.7, "1000 K": 82.4}, "isochoric_heat_capacity_J_per_K_mol_atoms": {"50 K": 16.9, "100 K": 22.4, "200 K": 24.2, "298 K": 24.6, "600 K": 24.9, "1000 K": 24.9}, "isochoric_specific_heat_at_298_K_J_per_g_K": 0.15, "mean_on_site_force_constant_N_per_m": {"Yb": 49, "Cd": 53, "Pb": 86}, "rms_displacement_along_one_axis_at_298_K_Å": {"Yb": 0.119, "Cd": 0.136, "Pb": 0.114}, "rms_displacement_along_one_axis_at_0_K_Å": {"Yb": 0.041, "Cd": 0.047, "Pb": 0.037}, "rms_displacement_by_axis_at_298_K_Å": {"Yb": {"c": 0.115, "perpendicular to c": 0.121}, "Cd": {"c": 0.146, "perpendicular to c": 0.13}, "Pb": {"c": 0.107, "perpendicular to c": 0.118}}}, "structure": {"cell": {"a": 7.746, "c": 4.688}, "sites": [["Yb", "3f", 0.423, 0, 0], ["Cd", "3g", 0.7504, 0, 0.5], ["Pb", "1a", 0, 0, 0], ["Pb", "2d", "1/3", "2/3", 0.5]], "relaxed_in": "r²SCAN", "starting_structure": "a calculated one from the Materials Project"}, "ground_state": {"method": "r²SCAN", "program": "dft", "energy_above_hull_meV_per_atom": 0, "magnetic_order": "none"}, "notes_on_the_results": {"notes": ["The zone's boundary is listed only where a wave doubles the cell. The softest mode there has 42% of its kinetic energy on Pb, 30% on Yb and 28% on Cd. Pb moves furthest.", "The spectrum has no gap wider than 6 cm⁻¹.", "The remaining notes are on the crystal's structure and ground state.", "Spin–orbit coupling takes the ground state's density of states at the Fermi level from 0.32 to 0.73 per eV per atom. So large a change may come from a sharp peak, and is then unreliable."]}, "run_times": {"this_property": ["r²SCAN single point (9 atoms, 576 k-points): 1.7 min on 4 vCPUs (Intel Xeon).", "r²SCAN single point, 48 runs: from 35 s (9 atoms, 1,600 k-points) to 17 min (36 atoms, 144 k-points) on 16 vCPUs, summing to 3.8 h.", "phonopy, phonon spectrum and thermal properties from given force constants (9 atoms): 1 s on 4 vCPUs (AMD EPYC).", "phonopy, phonon density of states from given force constants (9 atoms): 1 s on 4 vCPUs (AMD EPYC).", "phonopy, phonon dispersion from given force constants (9 atoms): 1 s on 4 vCPUs (AMD EPYC).", "Together these used 62 vCPU-hours."]}}